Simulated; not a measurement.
{"formula": "MgPt5Zn4", "space_group": "P4/mmm", "property": "orbital make-up of the electronic states", "method": {"name": "r²SCAN, with Löwdin's projections of the states", "program": "our DFT code", "known_error": "In our tests on 61 crystals, our DFT code and VASP agreed within 0.05 eV on a centre and 1 point on a share nine times in ten, but another choice of orbitals often changes a share by 10 to 60% of itself, and typically moves a centre by 0.1 eV, or by 0.3 for an early metal's d and 0.7 for a metal's p."}, "notes": ["Our DFT code projects the states on free atoms' orbitals, made orthogonal by Löwdin's method, and our own script averages over energy, so counts and shares are approximate.", "A shell's centre is the mean energy of the middle 80% of its filled states, over all its element's atoms, and its marks are the means around their 10% and 90% points. Its count includes its share of the bonds, so a formally empty shell has one too.", "In our tests against measurement (in arXiv:1505.05245 and arXiv:2007.11150), r²SCAN put the d states of Zn and Cd 1.6 to 3.2 eV too high.", "Energies are from the Fermi level, and states are counted down to −12 eV, or −17 for Zn 3d. A shell may have gaps between its marks, so its centre is a mean and needn't be a level. Weight in a distant band can pull a mark far out, and the centre too.", "Densities of states are of both spins, and are converged to about 5%, except beside narrow peaks and in dips. Those at the Fermi level are averaged over about 0.1 eV, so beside a steep edge they take in its tail.", "These states are calculated without spin–orbit coupling, which would split Pt 5d."], "caution": "Some of these results are doubtful; see the notes after them.", "structure": {"cell": {"a": 2.877, "c": 17.393}, "sites": [["Mg", "1a", 0, 0, 0], ["Pt", "1d", 0.5, 0.5, 0.5], ["Pt", "2h", 0.5, 0.5, 0.1069], ["Pt", "2h", 0.5, 0.5, 0.3026], ["Zn", "2g", 0, 0, 0.2043], ["Zn", "2g", 0, 0, 0.4013]], "relaxed_in": "r²SCAN", "starting_structure": "a calculated one from the Alexandria database"}, "values": {"filled_shells": {"Pt 5d": {"electrons_per_atom": 9.3, "centre_eV": -3.35, "lower_mark_eV": -5.9, "upper_mark_eV": -1.7}, "Zn 3d": {"electrons_per_atom": 10.0, "centre_eV": -7.4, "lower_mark_eV": -7.9, "upper_mark_eV": -6.2}}, "states_at_the_fermi_level_per_eV_per_atom": 0.2, "mean_states_per_eV_per_atom_in_ranges_from_the_fermi_level": {"−1.5 to 0 eV": 0.34, "−0.3 to 0 eV": 0.21, "0 to 0.3 eV": 0.18, "0 to 1.5 eV": 0.25}, "shares_at_the_fermi_level_percent": {"Pt 5d": 39, "Zn 3d": 2, "the rest": 59}, "states_at_the_fermi_level_per_eV_per_atom_of_its_element": {"Pt 5d": 0.16, "Zn 3d": 0.008}}, "ground_state": {"method": "r²SCAN", "program": "our DFT code", "energy_above_hull_meV_per_atom": 6, "magnetic_order": "none"}, "notes_on_the_results": {"notes": ["Within 1.5 eV of the Fermi level the density of states, per eV and atom and averaged over about 0.1 eV, is highest (0.75) at the lower end of that range. Within 1.5 eV of the Fermi level it is lowest (0.18) at +0.25 eV.", "The rest of the states lies in shells that aren't named, such as most elements' outer s, or in no orbital, as between the atoms. At the Fermi level it is so large that the named shells are a poor description. Most metals' empty p shells aren't projected on, so their neighbours' counts and shares take in part of that weight."]}, "run_times": {"this_property": ["Our DFT code, r²SCAN single point with density of states (10 atoms, 432 k-points, 2,116-point k-mesh for the density of states): 21 s on 16 vCPUs (AMD EPYC)."]}}